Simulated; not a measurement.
{"formula": "Sr7CaN3", "space_group": "P3m1", "property": "magnetic ground state among collinear orders", "method": {"name": "r²SCAN+rVV10", "program": "dft", "known_error": "On metals with no moment on V to Ni or in an f shell in our tests, it told rightly whether a magnet has a net moment or is an antiferromagnet in 4 of 7, gave moments to 7 of 18 that have no magnetic order, and made weak magnets' moments several times too large. Its competing phases and elements may have used any of our builds. Put on one zero, their energies agreed within 0.13 meV per atom in nine of ten, but about one magnetic run in fifty ended in another state."}, "notes": ["The polarisation is averaged over about 0.1 eV."], "caution": "Some of these results are doubtful; see the notes after them.", "values": {"magnetic_order": "ferromagnetic", "kind_of_order_is_decided_in_this_method": false, "net_moment_μB_per_formula_unit": 0.54, "magnetisation_T": 0.018, "spin_polarisation_at_fermi_level_percent": 5, "list_of_orders": [{"order": "parallel spins", "energy_meV_per_magnetic_atom": 0}, {"order": "no moments", "energy_meV_per_magnetic_atom": 18.7}]}, "structure": {"cell": {"a": 7.711, "c": 6.765}, "sites": [["Sr", "1a", 0, 0, 0], ["Sr", "3d", 0.4893, 0.5107, 0.0107], ["Sr", "3d", 0.8433, 0.1567, 0.5799], ["Ca", "1b", "1/3", "2/3", 0.6117], ["N", "3d", 0.1699, 0.8301, 0.7936]], "relaxed_in": "r²SCAN+rVV10", "starting_structure": "a calculated one from the Alexandria database"}, "ground_state": {"method": "r²SCAN+rVV10", "program": "dft", "energy_above_hull_meV_per_atom": 40}, "notes_on_the_results": {"notes": ["By their coarse meshes of k-points, the list's energies can be several meV off.", "The magnetic order is undecided, since no order with opposed spins was tried. The values are for parallel spins. The moment lies between the atoms. DFT often gives a metal weak moments that the real one lacks, so this one's may not be real.", "This is the lowest state found from two collinear starts. The list's distances and energies, per magnetic atom, are from rougher runs with fewer k-points, on the structure relaxed from parallel spins. With the two compared states relaxed and with the full k-points, the best other state lies 16.3 meV per magnetic atom higher. Most of the moment lies outside the spheres of the atoms that count as magnetic, so these energies aren't couplings between those atoms' spins. The atoms that count as magnetic here are 1/7 of the Sr and all of the N."]}}